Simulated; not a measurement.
{"material": "Si₀.₈₇₅Sn₀.₁₂₅/Ge on Ge(001)", "family": "junctions of silicon, germanium and tin", "design": {"substrate": "Ge", "face": "001", "first": "Si0.875Sn0.125", "second": "Ge"}, "junction": "Si₀.₈₇₅Sn₀.₁₂₅/Ge on Ge(001)", "substrate": "Ge", "face": "001", "method": "VASP 6.6.1, with our DFT code for larger cells. Each layer is strained to the substrate's lattice and relaxed in r²SCAN+rVV10. Its band edges are HSE06's, plus the shift that spin–orbit coupling gives the valence edge in r²SCAN. A superlattice of the two, relaxed in r²SCAN, lines them up. An alloy's conduction edge is the centre of its lowest unfolded valley. An alloy's valence edge comes from the centre of its cell's three top levels, split again by the standard three-band formula, with its parents' calculated splitting under this strain and the cell's own strength of spin–orbit coupling. For the first layer, our DFT code then relaxed the small cell and several random ones of 256 atoms in r²SCAN+rVV10, under the same strain, and calculated their levels in HSE06. The random cells' mean edges take the place of the small cell's. They are lined up with that cell by the mean potential at their atoms. The two programs' energies are matched at the small cell's highest filled and lowest empty levels, and our DFT code's unfolded weights are scaled to match VASP's in the small cell. The superlattice, the spin–orbit shift and the structures that are shown are the small cell's. In each random cell, the top levels that the strain leaves within 0.1 eV of the highest are averaged and split again, and a valley's centre leaves out levels over 1 eV above its median.", "check_against_measurements": {"summary": "Against 19 measured junctions on (001), the barrier for holes missed by 0.10 eV on average, which passed narrowly. Most were measured by only one laboratory each, 17 have pure silicon as one side, and only three differ in tin, by up to 10%. The four barriers for electrons all join silicon to alloys with at most 35% germanium, so those in germanium-rich or tin alloys are unchecked, as are junctions of germanium with its tin alloys, the (110) face and the gaps.", "properties": {"barrier for holes": {"bar": "met", "least_change_taken_as_resolved": "0.2 eV"}, "barrier for electrons": {"bar": "missed, with only four measured junctions against the six needed, though those were 0.05 eV off on average", "least_change_taken_as_resolved": "0.2 eV"}}}, "limits": "The atoms are at rest and the interfaces abrupt. Each layer is taken as coherent and uniform, whether or not it could be grown so. This method's gaps are mostly too small, by up to about 0.3 eV in cubic III–V compounds, 0.5 in cubic II–VI ones and 0.9 in ZnO, so it can close a narrow gap that is really open. The random cells' standard errors are only from the scatter between them, and their edges aren't known to have converged with their size. A widely spread valley's centre is only a rough stand-in for a band edge, since real states lie below it. It depends a little on how the two programs' energies are matched, and on how far up its levels are counted. Alloys of very unlike anions can have partly localised states above their valence edge. The check against measurements was made without the larger cells, so it doesn't test that step.", "definition": "A barrier is the step in energy that a carrier meets in passing from the first layer into the second, as the mean of the superlattice's two interfaces. For electrons it is the second layer's conduction edge less the first's, and for holes the first layer's valence edge less the second's.", "barriers_eV": {"HSE06": {"electrons": 0.447, "holes": -0.396}, "HSE06 with spin–orbit coupling": {"electrons": 0.447, "holes": -0.464}}, "alignment_as_calculated": "of type II, with electrons in the first layer and holes in the second, whose edges lie 0.27 eV apart", "first_layer": {"material": "Si0.875Sn0.125", "cell": "one special quasirandom structure of 32 atoms, and 4 random cells of 256 for its edges", "unstrained_a_by_Vegards_law_A": 5.569, "mean_strain_in_plane_percent": 1.45, "strain_along_growth_axis_percent": -1.25, "mean_tensile_stress_in_plane_GPa": 2.4, "mean_bond_lengths_A": {"Si–Si": 2.387, "Si–Sn": 2.549, "Sn–Sn": 2.704}, "band_gap_eV": {"HSE06": 0.76, "HSE06 with spin–orbit coupling": 0.733}, "standard_errors_of_the_random_cells_mean_eV": {"valence_edge": 0.008, "conduction_edge": 0.003, "gap": 0.007}, "HSE06_valleys_above_conduction_edge_eV": {"Δ": [0.23, 0.23, 0.0], "X": [0.34, 0.34, 0.15], "L": [0.81, 0.81, 0.81, 0.81], "Γ": [1.9]}, "splitting_of_top_two_valence_bands_from_its_parents_under_this_strain_eV": 0.15, "small_cells_own_highest_level_above_the_valence_edge_eV": 0.033, "structure_before_relaxing": {"cell_A": [[7.99, 0.0, 0.0], [0.0, 7.99, 0.0], [0.0, 0.0, 10.988]], "symbols": ["Si", "Si", "Si", "Si", "Si", "Si", "Si", "Si", "Si", "Si", "Si", "Si", "Si", "Si", "Si", "Si", "Si", "Si", "Si", "Sn", "Si", "Sn", "Si", "Sn", "Si", "Si", "Si", "Si", "Si", "Si", "Sn", "Si"], "positions_A": [[0.0, 0.0, 0.687], [1.998, 0.0, 2.06], [1.998, 1.998, 3.434], [0.0, 1.998, 4.807], [0.0, 0.0, 6.181], [1.998, 0.0, 7.554], [1.998, 1.998, 8.928], [0.0, 1.998, 10.301], [0.0, 3.995, 0.687], [1.998, 3.995, 2.06], [1.998, 5.993, 3.434], [0.0, 5.993, 4.807], [0.0, 3.995, 6.181], [1.998, 3.995, 7.554], [1.998, 5.993, 8.928], [0.0, 5.993, 10.301], [3.995, 0.0, 0.687], [5.993, 0.0, 2.06], [5.993, 1.998, 3.434], [3.995, 1.998, 4.807], [3.995, 0.0, 6.181], [5.993, 0.0, 7.554], [5.993, 1.998, 8.928], [3.995, 1.998, 10.301], [3.995, 3.995, 0.687], [5.993, 3.995, 2.06], [5.993, 5.993, 3.434], [3.995, 5.993, 4.807], [3.995, 3.995, 6.181], [5.993, 3.995, 7.554], [5.993, 5.993, 8.928], [3.995, 5.993, 10.301]]}, "structure_after_relaxing": {"cell_A": [[7.99, 0.0, 0.0], [0.0, 7.99, 0.0], [0.0, 0.0, 10.999]], "symbols": ["Si", "Si", "Si", "Si", "Si", "Si", "Si", "Si", "Si", "Si", "Si", "Si", "Si", "Si", "Si", "Si", "Si", "Si", "Si", "Sn", "Si", "Sn", "Si", "Sn", "Si", "Si", "Si", "Si", "Si", "Si", "Sn", "Si"], "positions_A": [[0.022, -0.0, 0.688], [1.962, -0.016, 2.089], [1.883, 2.011, 3.317], [0.04, 2.011, 4.75], [0.131, -0.009, 6.032], [1.947, -0.039, 7.556], [1.886, 1.997, 8.835], [0.029, 2.025, 10.323], [0.043, 4.007, 0.712], [1.963, 4.008, 2.09], [1.976, 5.968, 3.437], [0.022, 5.975, 4.778], [0.025, 4.002, 6.128], [1.963, 4.027, 7.563], [1.967, 5.988, 8.972], [0.131, 5.984, 10.435], [3.975, -0.088, 0.812], [6.03, -0.037, 2.063], [6.11, 1.994, 3.343], [3.962, 2.007, 4.761], [3.849, -0.114, 6.164], [6.025, 0.069, 7.463], [6.119, 2.125, 8.925], [3.981, 2.018, 10.327], [3.96, 4.089, 0.838], [6.032, 4.03, 2.067], [6.016, 5.992, 3.465], [3.972, 5.964, 4.793], [3.98, 4.085, 6.258], [6.036, 3.941, 7.464], [5.998, 5.89, 9.078], [3.849, 5.981, 10.45]]}}, "second_layer": {"material": "Ge", "cell": "four atoms", "unstrained_a_by_Vegards_law_A": 5.65, "mean_strain_in_plane_percent": 0.0, "strain_along_growth_axis_percent": 0.0, "mean_tensile_stress_in_plane_GPa": -0.0, "mean_bond_lengths_A": {"Ge–Ge": 2.447}, "band_gap_eV": {"HSE06": 0.812, "HSE06 with spin–orbit coupling": 0.716}, "HSE06_valleys_above_conduction_edge_eV": {"L": [-0.0, -0.0, 0.0, 0.0], "Γ": [0.09], "Δ": [0.24, 0.24, 0.24], "X": [0.44, 0.44, 0.44]}, "r2SCAN_splitting_of_top_two_valence_bands_eV": 0.0, "structure_before_relaxing": {"cell_A": [[3.995, 0.0, 0.0], [0.0, 3.995, 0.0], [0.0, 0.0, 5.65]], "symbols": ["Ge", "Ge", "Ge", "Ge"], "positions_A": [[0.0, 0.0, 0.706], [1.998, 0.0, 2.119], [1.998, 1.998, 3.531], [0.0, 1.998, 4.944]]}, "structure_after_relaxing": {"cell_A": [[3.995, 0.0, 0.0], [0.0, 3.995, 0.0], [0.0, 0.0, 5.65]], "symbols": ["Ge", "Ge", "Ge", "Ge"], "positions_A": [[0.0, 0.0, 0.706], [1.998, 0.0, 2.119], [1.998, 1.998, 3.531], [0.0, 1.998, 4.944]]}}, "superlattice_before_relaxing": {"cell_A": [[7.99, 0.0, 0.0], [0.0, 7.99, 0.0], [0.0, 0.0, 33.448]], "symbols": ["Si", "Si", "Si", "Si", "Si", "Si", "Si", "Si", "Si", "Si", "Si", "Si", "Si", "Si", "Si", "Si", "Si", "Si", "Si", "Sn", "Si", "Sn", "Si", "Sn", "Si", "Si", "Si", "Si", "Si", "Si", "Sn", "Si", "Si", "Si", "Si", "Si", "Si", "Si", "Si", "Si", "Si", "Si", "Si", "Sn", "Si", "Si", "Si", "Si", "Ge", "Ge", "Ge", "Ge", "Ge", "Ge", "Ge", "Ge", "Ge", "Ge", "Ge", "Ge", "Ge", "Ge", "Ge", "Ge", "Ge", "Ge", "Ge", "Ge", "Ge", "Ge", "Ge", "Ge", "Ge", "Ge", "Ge", "Ge", "Ge", "Ge", "Ge", "Ge", "Ge", "Ge", "Ge", "Ge", "Ge", "Ge", "Ge", "Ge", "Ge", "Ge", "Ge", "Ge", "Ge", "Ge", "Ge", "Ge"], "positions_A": [[0.022, 7.99, 0.688], [1.962, 7.974, 2.089], [1.883, 2.011, 3.317], [0.04, 2.011, 4.75], [0.131, 7.981, 6.032], [1.947, 7.951, 7.556], [1.886, 1.997, 8.835], [0.029, 2.025, 10.323], [0.043, 4.007, 0.712], [1.963, 4.008, 2.09], [1.976, 5.968, 3.437], [0.022, 5.975, 4.778], [0.025, 4.002, 6.128], [1.963, 4.027, 7.563], [1.967, 5.988, 8.972], [0.131, 5.984, 10.435], [3.975, 7.902, 0.812], [6.03, 7.953, 2.063], [6.11, 1.994, 3.343], [3.962, 2.007, 4.761], [3.849, 7.876, 6.164], [6.025, 0.069, 7.463], [6.119, 2.125, 8.925], [3.981, 2.018, 10.327], [3.96, 4.089, 0.838], [6.032, 4.03, 2.067], [6.016, 5.992, 3.465], [3.972, 5.964, 4.793], [3.98, 4.085, 6.258], [6.036, 3.941, 7.464], [5.998, 5.89, 9.078], [3.849, 5.981, 10.45], [0.022, 7.99, 11.687], [1.962, 7.974, 13.087], [1.883, 2.011, 14.315], [0.04, 2.011, 15.749], [0.043, 4.007, 11.711], [1.963, 4.008, 13.088], [1.976, 5.968, 14.436], [0.022, 5.975, 15.777], [3.975, 7.902, 11.811], [6.03, 7.953, 13.062], [6.11, 1.994, 14.342], [3.962, 2.007, 15.76], [3.96, 4.089, 11.837], [6.032, 4.03, 13.066], [6.016, 5.992, 14.463], [3.972, 5.964, 15.792], [7.99, 7.99, 17.204], [1.998, 7.99, 18.617], [1.998, 1.998, 20.029], [7.99, 1.998, 21.442], [7.99, 7.99, 22.854], [1.998, 7.99, 24.267], [1.998, 1.998, 25.679], [7.99, 1.998, 27.092], [7.99, 7.99, 28.504], [1.998, 7.99, 29.917], [1.998, 1.998, 31.329], [7.99, 1.998, 32.742], [7.99, 3.995, 17.204], [1.998, 3.995, 18.617], [1.998, 5.993, 20.029], [7.99, 5.993, 21.442], [7.99, 3.995, 22.854], [1.998, 3.995, 24.267], [1.998, 5.993, 25.679], [7.99, 5.993, 27.092], [7.99, 3.995, 28.504], [1.998, 3.995, 29.917], [1.998, 5.993, 31.329], [7.99, 5.993, 32.742], [3.995, 7.99, 17.204], [5.993, 7.99, 18.617], [5.993, 1.998, 20.029], [3.995, 1.998, 21.442], [3.995, 7.99, 22.854], [5.993, 7.99, 24.267], [5.993, 1.998, 25.679], [3.995, 1.998, 27.092], [3.995, 7.99, 28.504], [5.993, 7.99, 29.917], [5.993, 1.998, 31.329], [3.995, 1.998, 32.742], [3.995, 3.995, 17.204], [5.993, 3.995, 18.617], [5.993, 5.993, 20.029], [3.995, 5.993, 21.442], [3.995, 3.995, 22.854], [5.993, 3.995, 24.267], [5.993, 5.993, 25.679], [3.995, 5.993, 27.092], [3.995, 3.995, 28.504], [5.993, 3.995, 29.917], [5.993, 5.993, 31.329], [3.995, 5.993, 32.742]]}, "superlattice_after_relaxing": {"cell_A": [[7.99, 0.0, 0.0], [0.0, 7.99, 0.0], [0.0, 0.0, 33.448]], "symbols": ["Si", "Si", "Si", "Si", "Si", "Si", "Si", "Si", "Si", "Si", "Si", "Si", "Si", "Si", "Si", "Si", "Si", "Si", "Si", "Sn", "Si", "Sn", "Si", "Sn", "Si", "Si", "Si", "Si", "Si", "Si", "Sn", "Si", "Si", "Si", "Si", "Si", "Si", "Si", "Si", "Si", "Si", "Si", "Si", "Sn", "Si", "Si", "Si", "Si", "Ge", "Ge", "Ge", "Ge", "Ge", "Ge", "Ge", "Ge", "Ge", "Ge", "Ge", "Ge", "Ge", "Ge", "Ge", "Ge", "Ge", "Ge", "Ge", "Ge", "Ge", "Ge", "Ge", "Ge", "Ge", "Ge", "Ge", "Ge", "Ge", "Ge", "Ge", "Ge", "Ge", "Ge", "Ge", "Ge", "Ge", "Ge", "Ge", "Ge", "Ge", "Ge", "Ge", "Ge", "Ge", "Ge", "Ge", "Ge"], "positions_A": [[-0.005, 7.946, 0.722], [1.982, 7.954, 2.043], [1.879, 2.019, 3.245], [0.06, 2.012, 4.725], [0.142, 7.972, 5.995], [1.946, 7.949, 7.533], [1.883, 1.998, 8.807], [0.035, 2.032, 10.3], [-0.015, 4.026, 0.701], [1.981, 4.018, 1.99], [2.007, 5.953, 3.39], [0.03, 5.967, 4.722], [0.034, 4.005, 6.097], [1.962, 4.029, 7.542], [1.967, 5.988, 8.949], [0.14, 5.984, 10.419], [4.006, 7.984, 0.762], [6.016, 7.965, 2.077], [6.116, 1.991, 3.358], [3.943, 2.01, 4.73], [3.844, 7.879, 6.141], [6.03, 0.069, 7.434], [6.122, 2.128, 8.903], [3.975, 2.025, 10.305], [4.015, 3.99, 0.742], [6.016, 4.006, 2.072], [5.988, 5.985, 3.446], [3.969, 5.957, 4.786], [3.977, 4.079, 6.242], [6.04, 3.941, 7.439], [5.998, 5.889, 9.062], [3.84, 5.979, 10.434], [0.026, 7.999, 11.658], [1.955, 7.991, 13.074], [1.882, 1.991, 14.368], [-0.024, 1.997, 15.738], [0.057, 4.008, 11.702], [1.956, 4.006, 13.128], [1.965, 6.009, 14.445], [-0.009, 6.003, 15.776], [3.966, 7.907, 11.787], [6.031, 7.958, 13.016], [6.104, 2.001, 14.28], [4.015, 1.996, 15.76], [3.941, 4.091, 11.832], [6.032, 4.039, 13.024], [6.024, 6.0, 14.415], [4.001, 6.003, 15.739], [7.974, 7.998, 17.137], [1.974, 7.972, 18.592], [2.0, 2.001, 19.992], [7.991, 2.0, 21.423], [7.992, 8.006, 22.873], [2.001, 7.995, 24.286], [2.002, 1.997, 25.709], [7.993, 1.996, 27.128], [7.995, 7.988, 28.55], [2.004, 7.99, 29.975], [1.999, 1.991, 31.409], [7.984, 1.987, 32.835], [7.978, 3.996, 17.126], [1.974, 4.02, 18.588], [1.962, 5.994, 20.037], [7.994, 5.993, 21.491], [7.992, 3.981, 22.874], [2.001, 3.989, 24.286], [1.999, 5.991, 25.703], [7.993, 5.989, 27.128], [7.994, 3.991, 28.554], [2.004, 3.987, 29.979], [2.012, 5.989, 31.39], [7.978, 5.992, 32.767], [4.006, 7.869, 17.233], [6.013, 7.967, 18.617], [5.987, 2.003, 20.002], [3.992, 2.0, 21.428], [3.993, 7.992, 22.854], [5.989, 7.995, 24.284], [5.99, 1.997, 25.71], [3.994, 1.996, 27.127], [3.993, 7.992, 28.544], [5.99, 7.992, 29.958], [5.996, 1.987, 31.392], [4.006, 1.987, 32.831], [4.002, 4.125, 17.221], [6.013, 4.025, 18.606], [6.026, 5.993, 20.057], [3.99, 5.993, 21.429], [3.993, 3.996, 22.855], [5.989, 3.99, 24.285], [5.993, 5.992, 25.704], [3.994, 5.989, 27.128], [3.994, 3.987, 28.548], [5.99, 3.985, 29.968], [5.981, 5.994, 31.365], [4.01, 5.992, 32.827]]}, "run_times": ["r²SCAN+rVV10 relaxation of the 32-atom cell in our DFT code (32 atoms): 12 s on 16 vCPUs (Intel Xeon).", "HSE06 levels of the 32-atom cell in our DFT code (32 atoms): 17 s on 16 vCPUs (AMD EPYC).", "r²SCAN+rVV10 relaxation of a random cell of 256 atoms in our DFT code, 4 runs (256 atoms): 85 to 121 s each on 32 vCPUs (AMD EPYC, Intel Xeon).", "HSE06 levels of a random cell of 256 atoms in our DFT code, 3 runs (256 atoms): 14 to 17 s each on one H200.", "HSE06 levels of a random cell of 256 atoms in our DFT code (256 atoms): 18 s on one H100."]}